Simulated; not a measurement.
{"formula": "HfB2O5", "space_group": "P2_1/c", "property": "spin–orbit splittings at the band edges", "method": {"name": "r²SCAN with spin–orbit coupling", "program": "dft", "known_error": "In our tests on 11 semiconductors with no atom heavier than tellurium, r²SCAN's split-off energies were typically 5% under the measured ones (in Carrier and Wei, arXiv:cond-mat/0403409), while its gaps are usually too narrow, and its spin splittings have had only one test against measurement (Sakano et al., arXiv:1205.3005)."}, "notes": ["The bands, and so the gap, were made self-consistent with spin–orbit coupling, with no atom moved.", "The crystal has an inversion, which with time reversal keeps every level twofold, so no band's spins are split.", "Coordinates of k are in the reciprocal axes of the conventional cell.", "The remaining notes are on the crystal's structure and ground state.", "The gap in r²SCAN is typically 20 to 30% too narrow, by our tests."], "structure": {"cell": {"a": 4.384, "b": 6.906, "c": 8.97, "beta": 90.72}, "sites": [["Hf", "4e", 0.0012, 0.1123, 0.1707], ["B", "4e", 0.4643, 0.0869, 0.6664], ["B", "4e", 0.4727, 0.7293, 0.5764], ["O", "4e", 0.2132, 0.5903, 0.8206], ["O", "4e", 0.2315, 0.5971, 0.532], ["O", "4e", 0.3051, 0.1551, 0.8082], ["O", "4e", 0.3294, 0.6047, 0.1503], ["O", "4e", 0.3471, 0.2217, 0.5547]], "relaxed_in": "r²SCAN", "starting_structure": "a calculated one from the Materials Project"}, "values": {"r²SCAN_gap_without_the_coupling_eV": 5.01, "r²SCAN_gap_with_the_coupling_eV": 5.0, "valence_top_at": "zone-boundary point k = (0.5, 0, 0)", "conduction_bottom_at": "Γ", "valence_spin_splitting_meV": 0, "valence_spin_splitting_coefficient_α_eV_Å": 0, "conduction_spin_splitting_meV": 0, "conduction_spin_splitting_coefficient_α_eV_Å": 0}, "ground_state": {"method": "r²SCAN", "program": "dft", "energy_above_hull_meV_per_atom": 0, "magnetic_order": "none"}, "notes_on_the_results": {"notes": ["Without the coupling, neither edge is a threefold level that lies clear of the other bands, so no split-off energy is given."]}, "run_times": {"this_property": ["r²SCAN+SOC single point with band energies (32 atoms, 36 k-points, with a search for the band edges over many further k-points): 20 s on 16 vCPUs (AMD EPYC)."]}}